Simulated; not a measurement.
{"formula": "SrPd2Ge", "space_group": "Pmmn", "property": "plasma frequency and Fermi velocity", "method": {"name": "r²SCAN", "program": "The DFT code and BoltzTraP2 26.3.1", "known_error": "In our tests on 28 metals, its plasma frequencies missed the measured ones by 13% in the median and were mostly too high, most of all in the magnets Fe and FeSn, at 1.7 and 2.6 times the measured."}, "notes": ["BoltzTraP2 interpolated the bands from 1309 irreducible k-points. The sums over the Fermi surface are at 300 K, without spin–orbit coupling. The plasma frequency is Drude's, unscreened. All electrons are taken to have one mean free path λ, which isn't calculated. Correlations that make electrons heavier are left out."], "values": {"plasma_frequency_eV": 4.26, "rms_fermi_velocity_1e5_m_per_s": 6.05, "resistivity_times_mean_free_path_1e-16_ohm_m2": 18.9, "lowest_plasma_frequency_eV": 1.25, "highest_plasma_frequency_eV": 5.25, "resistivity_times_mean_free_path_along_best_axis_1e-16_ohm_m2": 12.8, "resistivity_times_mean_free_path_along_worst_axis_1e-16_ohm_m2": 120}, "structure": {"origin_choice": 2, "cell": {"a": 4.374, "b": 6.926, "c": 5.772}, "sites": [["Sr", "2a", 0.25, 0.25, 0.1373], ["Pd", "4e", 0.25, 0.0538, 0.6287], ["Ge", "2b", 0.25, 0.75, 0.3763]], "relaxed_in": "r²SCAN", "starting_structure": "a calculated one from the Alexandria database"}, "ground_state": {"method": "r²SCAN", "program": "dft", "energy_above_hull_meV_per_atom": 18, "magnetic_order": "none"}, "notes_on_the_results": {"notes": ["The plasma frequency is 5.25 eV along a, 5.02 along b and 1.25 along c, with a root mean square of 4.26. On their own k-mesh, these sums have 0.41 states per eV and atom at the Fermi level.", "The resistivity times λ is 12.8 × 10⁻¹⁶ Ω m² along a, 13.9 along b and 120 along c, with a harmonic mean of 18.9.", "The remaining notes are on the crystal's structure and ground state.", "Another structure of this formula, one from Alexandria in space group Pnma, lies 12 meV per atom below the crystal."]}, "run_times": {"this_property": ["r²SCAN single point with band energies (8 atoms, 240 k-points, bands at 81 k-points): 53 s on 4 vCPUs (Intel Xeon).", "r²SCAN single point with band energies, 6 runs (8 atoms, 240 k-points): from 8 s (bands at 216 k-points) to 22 s (bands at 1,309 k-points) on 16 vCPUs, summing to 74 s.", "BoltzTraP2, band interpolation and Boltzmann transport, 4 runs (8 atoms, 4 bands): from 4 s (81 irreducible k-points) to 10 s (1,309 irreducible k-points) on 4 vCPUs (AMD EPYC), summing to 23 s.", "Together these used 25 vCPU-minutes."]}}